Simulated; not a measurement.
{"formula": "Mg4SiS6", "space_group": "Cc", "property": "second-order optical susceptibility", "method": {"name": "r²SCAN perturbation theory to third order, for the electrons at low frequency with the ions held", "program": "The DFT code, with our own scripts for the figures over directions", "known_error": "In our tests on 17 crystals with gaps over 1.5 eV in r²SCAN, a main entry was typically 15% from the one measured with infrared light and at worst 3 times it, in NaNO₂, and small entries were far rougher."}, "notes": ["The response has local fields but no excitons, and keeps r²SCAN's own gap, which is about 3.3 eV on its k-mesh, though a mesh can miss the band edges.", "d is half of χ⁽²⁾, in Voigt's notation with x along a, y along b and z normal to both. Symmetry, and Kleinman's at low frequency, gives the entries that aren't listed, and all change sign in the inverted crystal.", "A powder's d is Kurtz and Perry's root mean square over orientations, which ignores phase matching. The largest d is a size, without its sign.", "Miller's ratio is the powder's d over the cube of the mean linear susceptibility.", "The remaining notes are on the crystal's structure and ground state.", "The gap in r²SCAN is typically 20 to 30% too narrow, by our tests."], "structure": {"cell": {"a": 12.115, "b": 6.878, "c": 12.183, "beta": 110.7}, "sites": [["Mg", "4a", 0, 0.0857, 0], ["Mg", "4a", 0.1338, 0.3139, 0.3487], ["Mg", "4a", 0.3211, 0.385, 0.6918], ["Mg", "4a", 0.3477, 0.1105, 0.0028], ["Si", "4a", 0.0698, 0.2233, 0.7528], ["S", "4a", 0.1182, 0.472, 0.6771], ["S", "4a", 0.1373, 0.032, 0.206], ["S", "4a", 0.1434, 0.2693, 0.9368], ["S", "4a", 0.3236, 0.2433, 0.5073], ["S", "4a", 0.3843, 0.2693, 0.1959], ["S", "4a", 0.4514, 0.277, 0.8871]], "relaxed_in": "r²SCAN", "starting_structure": "a calculated one from the Alexandria database"}, "values": {"powder_d_pm_per_V": 0.94, "largest_d_with_pump_and_harmonic_polarised_alike_pm_per_V": 1.82, "light_polarised_for_that_d": "at θ = 21° from z and φ = 0° from x", "d_pm_per_V": {"d11": -1.2, "d33": 1.16, "d13": 1.07, "d12": 0.43, "d32": -0.35, "d31": -0.18}, "refractive_indices_for_light_polarised": {"at θ = 57° from z and φ = 180° from x": 2.035, "along b": 2.062, "at θ = 33° from z and φ = 0° from x": 2.067}, "miller_ratio_pm_per_V": 0.028}, "ground_state": {"method": "r²SCAN", "program": "dft", "energy_above_hull_meV_per_atom": 44, "magnetic_order": "none"}, "run_times": {"this_property": ["r²SCAN DFPT Raman tensors and χ⁽²⁾ with their ground state (22 atoms, 18 k-points, 75-point k-mesh for the density and further k-points of its own for the field's response): 8.7 min on 16 vCPUs (Intel Xeon)."]}}